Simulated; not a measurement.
{"formula": "VCrB4", "space_group": "Immm", "property": "orbital make-up of the electronic states", "method": {"name": "r²SCAN, with Löwdin's projections of the states", "program": "our DFT code", "known_error": "In our tests on 61 crystals, our DFT code and VASP agreed within 0.05 eV on a centre and 1 point on a share nine times in ten, but another choice of orbitals often changes a share by 10 to 60% of itself, and typically moves a centre by 0.1 eV, or by 0.3 for an early metal's d and 0.7 for a metal's p."}, "notes": ["Our DFT code projects the states on free atoms' orbitals, made orthogonal by Löwdin's method, and our own script averages over energy, so counts and shares are approximate.", "A shell's centre is the mean energy of the middle 80% of its filled states, over all its element's atoms, and its marks are the means around their 10% and 90% points. Its count includes its share of the bonds, so a formally empty shell has one too.", "Energies are from the Fermi level, and states are counted down to −17 eV. A shell may have gaps between its marks, so its centre is a mean and needn't be a level. Weight in a distant band can pull a mark far out, and the centre too.", "Densities of states are of both spins, and are converged to about 5%, except beside narrow peaks and in dips. Those at the Fermi level are averaged over about 0.1 eV, so beside a steep edge they take in its tail.", "The rest of the states lies in shells that aren't named, such as most elements' outer s, or in no orbital, as between the atoms. Most metals' empty p shells aren't projected on, so their neighbours' counts and shares take in part of that weight.", "The remaining notes are on the crystal's structure and ground state.", "r²SCAN puts the magnetic metals Cr, Fe and Co too low in energy beside many of their compounds, so one that has been made can seem unstable, most of all where that element is among its competing phases.", "r²SCAN can give a metal moments that are too large, or that the real one lacks, and can choose the wrong order."], "caution": "The crystal's structure or ground state is in some doubt; see the notes after the results.", "values": {"filled_shells": {"V 3d": {"electrons_per_atom": 3.9, "centre_eV": -3.06, "lower_mark_eV": -7.7, "upper_mark_eV": -0.4}, "Cr 3d": {"electrons_per_atom": 5.0, "centre_eV": -2.93, "lower_mark_eV": -7.3, "upper_mark_eV": -0.5}, "B 2p": {"electrons_per_atom": 2.6, "centre_eV": -6.0, "lower_mark_eV": -10.9, "upper_mark_eV": -2.9}}, "states_at_the_fermi_level_per_eV_per_atom": 0.4, "mean_states_per_eV_per_atom_in_ranges_from_the_fermi_level": {"−1.5 to 0 eV": 0.35, "−0.3 to 0 eV": 0.34, "0 to 0.3 eV": 0.4, "0 to 1.5 eV": 0.46}, "shares_at_the_fermi_level_percent": {"V 3d": 49, "Cr 3d": 35, "B 2p": 14, "the rest": 2}, "states_at_the_fermi_level_per_eV_per_atom_of_its_element": {"V 3d": 1.19, "Cr 3d": 0.84, "B 2p": 0.084}}, "structure": {"cell": {"a": 2.969, "b": 5.124, "c": 6.21}, "sites": [["V", "2a", 0, 0, 0], ["Cr", "2c", 0.5, 0.5, 0], ["B", "8l", 0, 0.3334, 0.2496]], "relaxed_in": "r²SCAN", "starting_structure": "a calculated one from the Open Quantum Materials Database"}, "ground_state": {"method": "r²SCAN", "program": "our DFT code", "energy_above_hull_meV_per_atom": 18, "magnetic_order": "antiferromagnetic", "kind_of_order_is_decided_in_this_method": false}, "notes_on_the_results": {"notes": ["Within 1.5 eV of the Fermi level the density of states, per eV and atom and averaged over about 0.1 eV, is highest (0.67) at the upper end of that range. Within 1.5 eV of the Fermi level it is lowest (0.14) at the lower end of that range.", "The remaining notes are on the crystal's structure and ground state.", "Another structure of this formula, one from the Materials Project in space group P6/mmm, lies 18 meV per atom below the crystal.", "The magnetic order is undecided, since the lowest states are too close to rank with confidence."]}, "run_times": {"this_property": ["Our DFT code, r²SCAN single point with density of states (12 atoms, 504 k-points, 3,146-point k-mesh for the density of states, spin-polarised): 27 s on 16 vCPUs (AMD EPYC)."]}}